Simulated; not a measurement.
{"formula": "LiScPaSe4", "space_group": "Imma", "property": "magnetic ground state among collinear orders", "method": {"name": "r²SCAN+rVV10", "program": "dft", "known_error": "On compounds of Ce, Yb and the actinides in our tests, it told rightly whether a magnet has a net moment or is an antiferromagnet in 29 of 41, and gave moments to 30 of 43 that have no magnetic order. Its competing phases and elements may have used any of our builds. Put on one zero, their energies agreed within 0.13 meV per atom in nine of ten, but about one magnetic run in fifty ended in another state."}, "notes": ["The moments are spins alone, and a site's is that within a sphere whose radius is about 0.4 of its atom's shortest bond.", "The values with spin–orbit coupling rest on a further run, with no atom moved and the spins started along c. All the others leave it out.", "Few compounds of Pa have been made, so a missing competing phase is likelier than usual.", "A partly filled 5f shell has several states in r²SCAN, and a calculation can end in one that is up to 0.1 eV per atom above the lowest, with another gap and another ranking of the magnetic orders.", "The moments on protactinium are the spins alone, without the orbital moment, which opposes the spin and is usually as large or larger. The real moments on protactinium, and their order, may be quite different, or they may vanish.", "r²SCAN puts the filled 5f levels of protactinium too high and the empty ones too low, so the real gap may be much wider than r²SCAN's.", "The ground state's band edges weren't searched for again with spin–orbit coupling, so its gap with that may be too wide. The ground state's two gaps alone don't show whether spin–orbit coupling has inverted the bands.", "With spin–orbit coupling a gap in r²SCAN+rVV10 is usually too narrow, unless the bands are inverted, so it needn't be nearer the real one than the gap without."], "caution": "Some of these results are doubtful; see the notes after them.", "structure": {"cell": {"a": 7.845, "b": 8.39, "c": 11.298}, "sites": [["Li", "4e", 0, 0.25, 0.6403], ["Sc", "4c", 0.25, 0.25, 0.25], ["Pa", "4a", 0, 0, 0], ["Se", "8h", 0, 0.0252, 0.2508], ["Se", "8i", 0.2483, 0.25, 0.0082]], "relaxed_in": "r²SCAN+rVV10", "starting_structure": "a calculated one from the Alexandria database"}, "values": {"magnetic_order": "antiferromagnetic", "kind_of_order_is_decided_in_this_method": true, "net_moment_μB_per_formula_unit": 0.0, "site_moments_μB": {"Pa": [0.96, -0.96]}, "with_spin_orbit": {"sizes_of_spin_moments_μB": {"Pa": 0.87}}, "without_it_on_the_same_k_points": {"sizes_of_spin_moments_μB": {"Pa": 0.96}}, "list_of_orders": [{"order": "the ground state's order (spins opposed in all of the Pa–Pa pairs at 4.19 Å and none at 6.88 Å)", "energy_meV_per_magnetic_atom": -1.8}, {"order": "spins opposed in all of the Pa–Pa pairs at 4.19 Å and half at 6.88 Å", "energy_meV_per_magnetic_atom": -0.7}, {"order": "spins opposed in half of the Pa–Pa pairs at 4.19 Å and half at 6.88 Å", "energy_meV_per_magnetic_atom": -0.3}, {"order": "parallel spins", "energy_meV_per_magnetic_atom": 0}]}, "ground_state": {"method": "r²SCAN+rVV10", "program": "dft", "energy_above_hull_meV_per_atom": 51}, "notes_on_the_results": {"notes": ["By their coarse meshes of k-points, the list's energies can be several meV off.", "Spins are opposed in all of the Pa–Pa pairs at 4.19 Å. The spins form alternating (010) layers, 4.2 Å apart.", "This is the lowest state found from eight collinear starts. The list's distances and energies, per Pa, are from rougher runs with fewer k-points, on the structure relaxed from parallel spins. With the full k-points, and relaxed only where that promised a gain, this state lies 1.8 meV per Pa below parallel spins. Relaxing this order promised next to no gain, so its structure is the one to which the parallel start relaxed. The list leaves out further states, from +0.3 up."]}}